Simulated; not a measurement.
{"formula": "Y5AsTe4", "space_group": "I4/mmm", "property": "band gap", "method": {"name": "HSE06, without phonons or spin–orbit coupling, but for the values that name the coupling", "program": "dft", "known_error": "In our tests HSE06 closed several narrow gaps, of up to 0.3 eV, and an optical one of 0.75 eV. A zero can also be false where the real crystal has a lower symmetry."}, "notes": ["The calculation keeps the crystal's symmetry, so it could miss a gap that needs orbitals or charges to order, or atoms to pair."], "values": {"band_gap_eV": 0.0, "band_gap_with_spin_orbit_eV": 0.0}, "structure": {"cell": {"a": 4.24, "c": 31.24}, "sites": [["Y", "2a", 0, 0, 0], ["Y", "4e", 0, 0, 0.2111], ["Y", "4e", 0, 0, 0.4118], ["As", "2b", 0, 0, 0.5], ["Te", "4e", 0, 0, 0.1021], ["Te", "4e", 0, 0, 0.3095]], "relaxed_in": "r²SCAN+rVV10", "starting_structure": "a calculated one from the Alexandria database"}, "ground_state": {"method": "r²SCAN+rVV10", "program": "dft", "energy_above_hull_meV_per_atom": 35, "band_gap_eV": 0.0, "band_gap_with_spin_orbit_eV": 0.0, "magnetic_order": "none"}, "notes_on_the_results": {"notes": ["When HSE06 is made self-consistent with spin–orbit coupling, there is still no gap."]}, "run_times": {"this_property": ["HSE06 single point with band energies (10 atoms, 49 k-points, bands at 9 k-points): 25 s on 16 vCPUs (AMD EPYC).", "r²SCAN+SOC single point with band energies (10 atoms, 128 k-points, with a search for the band edges over many further k-points): 23 s on 16 vCPUs (AMD EPYC).", "HSE06+SOC single point with band energies (10 atoms, 49 k-points, bands at 3 k-points): 2.0 min on 32 vCPUs (AMD EPYC).", "r²SCAN single point, 2 runs (10 atoms): 9 s (49 k-points) and 23 s (324 k-points) on 4 vCPUs (AMD EPYC).", "r²SCAN single point with band energies (10 atoms, 243 k-points, bands at 106 k-points): 10 s on 16 vCPUs (AMD EPYC).", "Together these used 81 vCPU-minutes."]}}